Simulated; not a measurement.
{"formula": "C28H22Cd3O20P4", "space_group": "P-1", "property": "Bader charges", "method": {"name": "r²SCAN+rVV10, with Bader's analysis of the density", "program": "our DFT code", "known_error": "In our tests on over 100 crystals, our DFT code's and VASP's mean charges of an element differed by 0.01 e in the median, and by about 0.3 e at most, in perchlorates, where our DFT code's match a calculation with all the electrons."}, "notes": ["Sites are numbered by element in the order of the structure's list, and are given only where an element's atoms differ by 0.05 e or more.", "A Bader charge is not an oxidation state: in a salt it's usually smaller, and in an alloy it also counts how the atoms share the space.", "Our own script averages the atoms' charges, and gives any maximum of the density on a bond between two like atoms of a non-metal or metalloid to those atoms.", "The remaining notes are on the crystal's structure and ground state.", "The gap in r²SCAN+rVV10 is typically 20 to 30% too narrow, by our tests."], "values": {"mean_charges_e": {"Cd": 1.44, "H": 0.25, "C": 0.12, "P": 3.67, "O": -1.39}, "charges_of_unlike_sites_e": {"H1": 0.67, "H2": 0.07, "H3": 0.1, "H4": 0.66, "H5": 0.09, "H6": 0.08, "H7": 0.1, "H8": 0.1, "H9": 0.66, "H10": 0.09, "H11": 0.08, "C1": 1.67, "C2": -0.02, "C3": -0.72, "C4": -0.04, "C5": -0.02, "C6": -0.02, "C7": 0.0, "C8": -0.03, "C9": -0.03, "C10": -0.03, "C11": -0.02, "C12": -0.69, "C13": -0.01, "C14": 1.68, "O1": -1.5, "O2": -1.47, "O3": -1.24, "O4": -1.51, "O5": -1.23, "O6": -1.22, "O7": -1.49, "O8": -1.24, "O9": -1.51, "O10": -1.51}, "mean_basin_volumes_Å3": {"Cd": 14.3, "H": 4.7, "C": 10.4, "P": 3.4, "O": 16.6}}, "structure": {"cell": {"a": 5.613, "b": 7.848, "c": 18.544, "alpha": 92.81, "beta": 96.71, "gamma": 99.06}, "sites": [["Cd", "1a", 0, 0, 0], ["Cd", "2i", 0.4092, 0.6991, 0.0183], ["H", "2i", 0.0072, 0.3433, 0.0931], ["H", "2i", 0.0944, 0.913, 0.7545], ["H", "2i", 0.1175, 0.7873, 0.6308], ["H", "2i", 0.1807, 0.0987, 0.5082], ["H", "2i", 0.2018, 0.3641, 0.2938], ["H", "2i", 0.2232, 0.2367, 0.1698], ["H", "2i", 0.3206, 0.8002, 0.1964], ["H", "2i", 0.3454, 0.9115, 0.3254], ["H", "2i", 0.3233, 0.5643, 0.4923], ["H", "2i", 0.3925, 0.3264, 0.6689], ["H", "2i", 0.4208, 0.4363, 0.798], ["C", "2i", 0.0084, 0.1188, 0.5904], ["C", "2i", 0.0215, 0.2016, 0.6645], ["C", "2i", 0.0526, 0.3252, 0.8084], ["C", "2i", 0.1656, 0.7708, 0.2262], ["C", "2i", 0.1805, 0.8329, 0.298], ["C", "2i", 0.2367, 0.3015, 0.6984], ["C", "2i", 0.2525, 0.3627, 0.7706], ["C", "2i", 0.2487, 0.852, 0.7442], ["C", "2i", 0.2623, 0.7836, 0.6745], ["C", "2i", 0.3537, 0.3016, 0.2826], ["C", "2i", 0.3674, 0.2325, 0.2133], ["C", "2i", 0.4317, 0.8419, 0.8011], ["C", "2i", 0.461, 0.705, 0.6612], ["C", "2i", 0.4793, 0.6211, 0.589], ["P", "2i", 0.0673, 0.3928, 0.9023], ["P", "2i", 0.4133, 0.928, 0.8917], ["O", "2i", 0.0547, 0.754, 0.0577], ["O", "2i", 0.1003, 0.4635, 0.0925], ["O", "2i", 0.1654, -0.007, 0.4347], ["O", "2i", 0.1718, 0.8407, 0.9171], ["O", "2i", 0.1966, 0.1692, 0.5566], ["O", "2i", 0.3012, 0.6327, 0.5381], ["O", "2i", 0.3262, 0.4723, 0.9341], ["O", "2i", 0.35, 0.4558, 0.4201], ["O", "2i", 0.3768, 0.1238, 0.0568], ["O", "2i", 0.4195, 0.1212, 0.8895]], "relaxed_in": "r²SCAN+rVV10", "starting_structure": "a measured one from the Crystallography Open Database"}, "ground_state": {"method": "r²SCAN+rVV10", "program": "our DFT code", "energy_above_hull_meV_per_atom": 165, "magnetic_order": "none"}, "notes_on_the_results": {"notes": ["The basins leave out 2% of the cell, where the density is under 0.001 electrons per bohr³."]}, "run_times": {"this_property": ["Our DFT code, r²SCAN+rVV10 single point with Bader charges (77 atoms, 56 k-points): 65 s on 16 vCPUs (AMD EPYC)."]}}